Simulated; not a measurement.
{"formula": "CeNi2Al3", "space_group": "P6/mmm", "property": "relaxed structure and ground state", "method": {"name": "vdW-DF-cx", "program": "VASP 6.6.1", "in_general": "The crystal is relaxed with density functional theory in VASP, a plane-wave PAW code, using vdW-DF-cx, a nonlocal van der Waals functional, with spin. DFT starts from a learned potential's guess (PET-MAD or PET-OMat) where that lies near the starting structure, and from the starting structure too where the guess goes far. A few collinear magnetic orders are tried wherever a moment survives, and the relaxation keeps the starting symmetry unless such an order lowers it. All this is at 0 K, for perfectly ordered crystals, without zero-point energy, spin–orbit coupling or a Hubbard U. VASP gives the energies, forces and stresses, and our own optimiser moves the atoms and the cell, with the stress corrected for the finite cutoff."}, "notes": ["Ce's 4f electrons are in the valence. Functionals often place such levels poorly, and we haven't tested vdW-DF-cx on them."], "structure": {"cell": {"a": 5.253, "c": 4.008}, "sites": [["Ce", "1a", 0, 0, 0], ["Ni", "2c", "1/3", "2/3", 0], ["Al", "3g", 0.5, 0, 0.5]], "relaxed_in": "vdW-DF-cx", "starting_structure": "a calculated one from the Materials Project", "before_relaxation": {"space_group": "P6/mmm", "cell": {"a": 5.25, "c": 4.016}, "sites": [["Ce", "1a", 0, 0, 0], ["Ni", "2c", "1/3", "2/3", 0], ["Al", "3g", 0.5, 0, 0.5]]}}, "values": {"volume_Å3_per_atom": 15.96, "density_g_per_cm3": 5.87, "formation_energy_eV_per_atom": -0.578, "band_gap_eV": 0.0, "magnetic_order": "none"}, "notes_on_the_results": {"notes": ["Relaxed CeNi₂Al₃: space group P6/mmm, 6 atoms in the primitive cell, 15.96 Å³ per atom, 5.87 g/cm³", "Neighbours: Ce has 6 Ni at 3.03 Å and 12 Al at 3.30 Å. Ni has 6 Al at 2.51 Å, 3 Ce at 3.03 Å and 3 Ni at 3.03 Å. Al has 4 Ni at 2.51 Å, 4 Al at 2.63 Å and 4 Ce at 3.30 Å [icosahedron].", "Formation energy: −0.578 eV per atom, from fcc Ce (space group Fm-3m), ferromagnetic fcc Ni (space group Fm-3m) and fcc Al (space group Fm-3m).", "Magnetism: no moments.", "This is the lowest state found from seven collinear starts. On the structure relaxed from parallel spins, rougher runs with fewer k-points give the states these energies in meV per Ce: parallel (0.2 μB on Ce), −4.6; no moments, 0. With each relaxed and with the full k-points, none of them keeps its moments.", "Band gap (vdW-DF-cx): none, so it is a metal. The density of states at the Fermi level, averaged over about 0.1 eV, is 0.86 per eV per atom."]}, "run_times": {"this_calculation": ["VASP, vdW-DF-cx single point, 14 runs: from 61 s (6 atoms, 288 k-points, light settings) to 23 min (12 atoms, 144 k-points, spin-polarised, light settings) on 16 vCPUs, summing to 93 min.", "The learned potential PET-OMat, finite-difference Hessian to precondition DFT's relaxation, 3 runs (6 atoms): 10 to 16 s each on 4 vCPUs (Intel Xeon), summing to 41 s.", "VASP, vdW-DF-cx relaxation, 3 runs (6 atoms, 288 k-points): from 3.6 min (3 steps) to 18 min (spin-polarised, 5 steps) on 16 vCPUs, summing to 28 min.", "VASP, vdW-DF-cx single point with band energies (6 atoms, 640 k-points, bands at 116 k-points): 2.9 min on 16 vCPUs (AMD EPYC).", "Together these used 33 vCPU-hours."]}}